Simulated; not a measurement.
{"title": "B in place of In, by its depth in InAs(110)", "sort": "surface segregation", "process": "epitaxy on InAs from the vapour, or its doping, pretreatment or contamination", "equation": "B (deep) + In (shallow) → B (shallow) + In (deep)", "surface": "InAs(110): unreconstructed, and the face of cleavage rather than the usual one of growth. It is clean.", "series": [{"series": "surface segregation, as the dopant changes (its sublattice: cation sites; crystal: InAs; face: (110); cover: none)", "what_changes": "the dopant", "here": "B"}, {"series": "surface segregation, as the crystal changes (dopant: B; its sublattice: cation sites; face: (110); cover: none)", "what_changes": "the crystal", "here": "InAs"}], "method": {"slab": "The slab has 9 atomic layers, and was built at the bulk's r²SCAN+rVV10 lattice constants. Its lowest layer is held, as is the underside's ending of H. The top's reconstruction and cover were chosen, and weren't tested against others. The dopant was relaxed from the lattice's sites. No other form, such as an interstitial, was searched for. For this record DFT relaxed all but the 24 held atoms of the slab's 120 (In₅₃BAs₅₄H₁₂), in a periodic cell of 12.90 by 12.17 Å at 90° (1.57 nm²) that is 32.5 Å high.", "dft": "Plane-wave PAW DFT in our DFT code, with a cutoff of 510 eV (around which the plane waves fade out), a 2×2 mesh of k-points shifted from Γ by 0.5 and 0.5 of a step, Gaussian smearing of 0.02 eV and a dipole correction. Structures were converged on r²SCAN+rVV10's own forces, to 0.03 eV/Å unless a doubt says otherwise, by our optimiser, in which a learned potential only chooses the next point. Each energy is then a single point with a search for lower electronic states, magnetic ones included. The values in HSE06-D3(BJ), rev-vdW-DF2, RPBE and ωB97M-V are such single points on r²SCAN+rVV10's structures, and not those methods' own minima or saddles. RPBE has no dispersion term, so can put a state that dispersion binds, as it does a large adsorbed molecule, far too high.", "search": "Each slab was relaxed by DFT from the built lattice, with no search for rebuilt forms, so a lower form may exist."}, "known_errors": ["This sort of step missed our check against measurements. Against 6 measured segregation enthalpies on Si(001) and Ge(001), r²SCAN+rVV10 was off by 0.29 eV on average (53% of their mean size), and too low in 4. On the same structures the error was 0.30 eV (53%) in HSE06-D3(BJ), 0.26 eV (47%) in rev-vdW-DF2, 0.28 eV (51%) in RPBE. Of 9 differences over 0.3 eV between those cases, r²SCAN+rVV10 had the right sign in 8, and was off by 0.39 eV (72%) on average. The references are all one laboratory's, from growth that may not have reached equilibrium, and no compound was checked.", "On our structures, mostly of non-metals, VASP's single points repeated 133 of r²SCAN+rVV10's barriers to 0.008 eV on average (1% of their mean size), and 159 reaction energies to 0.012 eV (1%). A finer k-mesh moved such values by under 0.01 eV on average (under 1%), and by 0.17 eV at most.", "Segregation energies can depend more on the k-mesh than that average, where the dopant gives a carrier. A dopant can also give its carrier to the surface's own states, and its energy then needn't have levelled off by the deep reference's layer.", "Energies are electronic ones, extrapolated to no smearing, with no zero-point, thermal or entropy terms and no spin–orbit coupling. They hold for this slab and coverage, and the slab's size wasn't varied for this case."], "values": [{"quantity": "segregation energy to the top atomic layer", "definition": "The neutral slab's energy with the B atom there, less that with it in the sixth atomic layer, so it's negative where the shallower site is favoured. There is one B atom to 157 Å² of the face, so neither state is the dilute bulk's.", "eV": {"r²SCAN+rVV10": -0.36, "HSE06-D3(BJ)": -0.35, "rev-vdW-DF2": -0.23, "RPBE": -0.28, "ωB97M-V": -0.36}, "agreement": "The slab's 4 methods with dispersion agree on the sign, and span 0.13 eV, or 36% of r²SCAN+rVV10's value. RPBE, without dispersion, has the same sign as r²SCAN+rVV10."}, {"quantity": "segregation energy to the second atomic layer", "definition": "As for the value before, at this site.", "eV": {"r²SCAN+rVV10": -0.25, "HSE06-D3(BJ)": -0.3, "rev-vdW-DF2": -0.23, "RPBE": -0.22, "ωB97M-V": -0.27}, "agreement": "The slab's 4 methods with dispersion agree on the sign, and span 0.07 eV, or 28% of r²SCAN+rVV10's value. RPBE, without dispersion, has the same sign as r²SCAN+rVV10."}, {"quantity": "segregation energy to the third atomic layer", "definition": "As for the value before, at this site.", "eV": {"r²SCAN+rVV10": -0.09, "HSE06-D3(BJ)": -0.1, "rev-vdW-DF2": -0.1, "RPBE": -0.12, "ωB97M-V": -0.09}, "agreement": "The slab's 4 methods with dispersion agree on the sign, and span 0.01 eV. RPBE, without dispersion, has the same sign as r²SCAN+rVV10."}, {"quantity": "segregation energy to the fourth atomic layer", "definition": "As for the value before, at this site.", "eV": {"r²SCAN+rVV10": -0.04, "HSE06-D3(BJ)": -0.05, "rev-vdW-DF2": -0.04, "RPBE": -0.03, "ωB97M-V": -0.05}, "agreement": "The slab's 4 methods with dispersion agree on the sign, and span 0.01 eV."}], "states": {"about": "All of these are r²SCAN+rVV10's, unless a key names another method. An atom's number is its place in the cell, and a bonded neighbour is any atom within about 1.3 times the sum of the covalent radii, which at a saddle can be a mere contact. A slab's gap and edges are those of the whole thin slab at its k-points, surface states and underside included, so they aren't the material's own. Those points omit Γ, so they can overstate even the slab's gap, and serve only to compare states. The dipole is the whole cell's, and is positive where its positive end is on top.", "each": [{"state": "B in the top atomic layer", "formula": "In₅₃BAs₅₄H₁₂", "forms_relaxed_by_dft": 1, "bonded_neighbours_Å": {"B8": "As20 2.03, As4 2.07, As5 2.07"}, "bader_charges_e": {"B8": 0.12}, "gap_eV": {"r²SCAN+rVV10": 1.41, "HSE06-D3(BJ)": 1.74}, "band_edges_from_the_vacuum_eV": {"r²SCAN+rVV10": {"highest_filled": -5.29, "lowest_empty": -3.88}, "HSE06-D3(BJ)": {"highest_filled": -5.43, "lowest_empty": -3.69}}, "dipole_e_Å": 0.07, "positions_Å": "As4 2.66 4.65 24.58; As5 5.94 4.65 24.58; B8 4.30 5.66 23.80; As20 4.30 7.30 22.61"}, {"state": "B in the second atomic layer", "formula": "In₅₃BAs₅₄H₁₂", "forms_relaxed_by_dft": 1, "bonded_neighbours_Å": {"B16": "As4 2.11, As28 2.16, As13 2.18, As14 2.18"}, "bader_charges_e": {"B16": 0.22}, "gap_eV": {"r²SCAN+rVV10": 1.54, "HSE06-D3(BJ)": 1.85}, "band_edges_from_the_vacuum_eV": {"r²SCAN+rVV10": {"highest_filled": -5.23, "lowest_empty": -3.7}, "HSE06-D3(BJ)": {"highest_filled": -5.37, "lowest_empty": -3.51}}, "dipole_e_Å": 0.13, "positions_Å": "As4 2.15 3.83 24.19; As13 0.34 1.70 22.27; As14 3.96 1.70 22.27; B16 2.15 2.93 22.28; As28 2.15 4.22 20.56"}, {"state": "B in the third atomic layer", "formula": "In₅₃BAs₅₄H₁₂", "forms_relaxed_by_dft": 1, "bonded_neighbours_Å": {"B32": "As44 2.15, As20 2.15, As28 2.20, As29 2.20"}, "bader_charges_e": {"B32": 0.25}, "gap_eV": {"r²SCAN+rVV10": 1.52, "HSE06-D3(BJ)": 1.84}, "band_edges_from_the_vacuum_eV": {"r²SCAN+rVV10": {"highest_filled": -5.28, "lowest_empty": -3.75}, "HSE06-D3(BJ)": {"highest_filled": -5.41, "lowest_empty": -3.56}}, "dipole_e_Å": 0.09, "positions_Å": "As20 4.30 7.28 21.93; As28 2.51 4.73 20.27; As29 6.09 4.73 20.27; B32 4.30 6.00 20.20; As44 4.30 7.24 18.44"}, {"state": "B in the fourth atomic layer", "formula": "In₅₃BAs₅₄H₁₂", "forms_relaxed_by_dft": 1, "bonded_neighbours_Å": {"B40": "As28 2.17, As52 2.17, As38 2.19, As37 2.19"}, "bader_charges_e": {"B40": 0.26}, "gap_eV": {"r²SCAN+rVV10": 1.53, "HSE06-D3(BJ)": 1.85}, "band_edges_from_the_vacuum_eV": {"r²SCAN+rVV10": {"highest_filled": -5.26, "lowest_empty": -3.73}, "HSE06-D3(BJ)": {"highest_filled": -5.39, "lowest_empty": -3.55}}, "dipole_e_Å": 0.11, "positions_Å": "As28 2.15 4.19 19.88; As37 0.36 1.70 18.09; As38 3.94 1.70 18.09; B40 2.15 2.95 18.10; As52 2.15 4.20 16.32"}, {"state": "B in the sixth atomic layer", "formula": "In₅₃BAs₅₄H₁₂", "forms_relaxed_by_dft": 1, "bonded_neighbours_Å": {"B64": "As52 2.17, As76 2.18, As61 2.19, As62 2.19"}, "bader_charges_e": {"B64": 0.26}, "gap_eV": {"r²SCAN+rVV10": 1.52, "HSE06-D3(BJ)": 1.85}, "band_edges_from_the_vacuum_eV": {"r²SCAN+rVV10": {"highest_filled": -5.27, "lowest_empty": -3.74}, "HSE06-D3(BJ)": {"highest_filled": -5.4, "lowest_empty": -3.56}}, "dipole_e_Å": 0.11, "positions_Å": "As52 2.15 4.20 15.56; As61 0.36 1.70 13.81; As62 3.95 1.70 13.81; B64 2.15 2.95 13.78; As76 2.15 4.20 12.00"}]}, "run_times": ["r²SCAN+rVV10 relaxation in our DFT code, with the learned potential PET-MAD choosing the steps, 5 runs (120 atoms): 251 to 790 s each on 16 vCPUs (AMD EPYC, Intel Xeon).", "r²SCAN+rVV10 single point in our DFT code, with a search for lower electronic states, 5 runs (120 atoms): 374 to 502 s each on 16 vCPUs (AMD EPYC, AMD EPYC 9755, Intel Xeon 6975P-C).", "rev-vdW-DF2 single point in our DFT code, with a search for lower electronic states, 5 runs (120 atoms): 183 to 574 s each on 16 vCPUs (AMD EPYC, AMD EPYC 9755, Intel Xeon).", "RPBE single point in our DFT code, with a search for lower electronic states, 5 runs (120 atoms): 179 to 317 s each on 16 vCPUs (AMD EPYC, Intel Xeon, Intel Xeon 6975P-C).", "HSE06-D3(BJ) single point in our DFT code, with a search for lower electronic states, 5 runs (120 atoms): 860 to 1,910 s each on 32 vCPUs (AMD EPYC, Intel Xeon).", "ωB97M-V single point in our DFT code, with a search for lower electronic states, 2 runs (120 atoms): 136 to 146 s each on one H100.", "ωB97M-V single point in our DFT code, with a search for lower electronic states, 3 runs (120 atoms): 4,756 to 7,809 s each on 32 vCPUs (AMD EPYC, Intel Xeon)."]}